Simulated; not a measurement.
{"pair": "I–Lu", "atomic_numbers": [53, 71], "series": ["Short-range repulsion between I and another atom", "Short-range repulsion between Lu and another atom"], "about": "The energy of two neutral atoms as they're pushed together, over that of the separate atoms in the same method. It sets how an ion scatters and slows in plasma etching, sputtering and implantation. Each value is that of the lowest electronic state found with the nuclei at rest. A real collision can be too fast to stay in that state, and can eject electrons, and in a solid the neighbours change the last few eV.", "method": "All-electron calculations in PySCF, spin-unrestricted, with scalar relativity (spin-free X2C), Gaussian nuclei, density fitting and no spin–orbit coupling. The basis is Dyall's uncontracted all-electron triple-zeta one, to which we added even-tempered diffuse functions, and d and f functions in its gaps. It has no counterpoise correction. Of the functionals, r²SCAN is the main one, and only ωB97M-V has a term for dispersion.", "search": "At each distance r²SCAN searched the spins and the numbers of filled σ, π, δ and φ orbitals, in the like double-zeta basis, with real orbitals and the symmetry C2v. It moved one electron at a time, tried the neighbouring distances' configurations and orbitals, and tried opposite spins on the two atoms. The other methods ranked up to twelve of its configurations within 2 eV of its lowest, in that basis. Its own lowest few and each of theirs were then run in the triple-zeta basis, where each method gives its lowest. They all start from r²SCAN's orbitals, so they can miss a state that it puts higher or lacks, as where Hartree–Fock would part the two spins further, or slide into another of the same symmetry. No solution's stability was tested, so one may be a saddle point, and too high. For each free atom, up to eight within 2 eV were run in every method. A d-block atom was also run from every high-spin filling of its s and d orbitals, and of their hybrids. Under about 100 eV, Hartree–Fock then made a like search of its own for the pair, and gives the lower of its two results. MP2 and CCSD(T) weren't run on that search's states.", "correlated_methods": "CCSD(T) is unrestricted MP2 in the triple-zeta basis, plus the difference between CCSD(T) and MP2 in the double-zeta one, without its highest empty orbitals. For the pair it's the lowest over the configurations that are lowest in r²SCAN, ωB97M-V or MP2. A run with an amplitude over 0.6 has broken down, and isn't counted, for the pair or for an atom. CCSD(T) also needs the same Hartree–Fock determinant in both bases. So under 100 eV it isn't given where a jump in the difference between their MP2 correlation energies suggests otherwise, as at about 0.2% of points. MP2 and CCSD(T) correlate the outer 30 of the 124 electrons, and are given only at distances where a gap still lies between those and the rest. In MP2 tests of four heavy pairs that freeze shallow shells, that raised the repulsion by up to 4% at 20 to 110 eV, and by up to 16% at a few eV.", "formulas": "ZBL, Kr–C and Molière aren't calculations of this pair. They're the general screened Coulomb formulas that simulators of sputtering and implantation use, with the last two on Firsov's screening length, as in SDTrimSP's manual (Mutzke et al., report IPP 2019-02).", "numerical_checks": "A sample of 89 pairs was searched again, about twice as widely. Atoms with open d shells are the hardest to search, and there is one such atom in 39 of those pairs, and two in 14. Of the sample's 1845 distances, the second search was over 0.05 eV lower at 5 (at worst by 0.08 eV, for Mg–La at 2.2 Å, or 4% of its energy of 2.11 eV), and the first at 4 (at worst by 0.12 eV, for Br–Zr at 2 Å, or 7.1% of its energy of -1.67 eV). At 24 test geometries of 12 pairs, a much finer grid, exact integrals on the same density, and dropping fewer nearly dependent functions each moved r²SCAN's repulsion by at most 0.004 eV, and at most 0.7%.", "lab_check": "This sort of pair hasn't been checked against measurements, which we have only for pairs of noble gases. Pairs of noble gases missed our check against 26 curves of 14 pairs, which were fitted to the scattering of fast beams between 1954 and 1974, and mostly come from one review (Leonas, Sov. Phys. Usp. 15, 266 (1973)). At the middles of those curves, from 0.4 to 78 eV, r²SCAN's closest approach is off by a mean 5.4% (the mark was 5%, the signed mean is +3.7% and the worst 13%), CCSD(T)'s by 5.4% and the ZBL formula's by 9.7%. In its changes between pairs, of a mean 0.61 Å, r²SCAN is off by 21% (the mark was a third), with the right sign in 219 of the 222 over 0.1 Å.", "free_atoms_in_r²SCAN": {"I": {"spin": 1, "highest_filled_level_eV": -7.0}, "Lu": {"spin": 1, "highest_filled_level_eV": -2.62}}, "energies_eV": [{"distance_Å": 0.4, "r²SCAN": 8216.6, "LDA": 8197.4, "PBE0": 8211.5, "ωB97M-V": 8217.1, "Hartree–Fock": 8220.6, "MP2": 8226.4, "CCSD(T)": 8225.1, "ZBL": 9098.4, "Kr–C": 7960.7, "Molière": 9632.1}, {"distance_Å": 0.45, "r²SCAN": 5646.1, "LDA": 5631.5, "PBE0": 5642.9, "ωB97M-V": 5647.5, "Hartree–Fock": 5649.7, "MP2": 5655.0, "CCSD(T)": 5654.0, "ZBL": 6410.6, "Kr–C": 5539.8, "Molière": 6964.6}, {"distance_Å": 0.5, "r²SCAN": 4005.4, "LDA": 3993.2, "PBE0": 4003.3, "ωB97M-V": 4007.2, "Hartree–Fock": 4009.9, "ZBL": 4620.7, "Kr–C": 3942.8, "Molière": 5111.8}, {"distance_Å": 0.6, "r²SCAN": 2170.7, "LDA": 2161.9, "PBE0": 2169.9, "ωB97M-V": 2173.1, "Hartree–Fock": 2177.4, "ZBL": 2530.6, "Kr–C": 2106.2, "Molière": 2843.3}, {"distance_Å": 0.7, "r²SCAN": 1237.5, "LDA": 1230.6, "PBE0": 1237.6, "ωB97M-V": 1240.3, "Hartree–Fock": 1246.2, "ZBL": 1461.2, "Kr–C": 1186.4, "Molière": 1629.8}, {"distance_Å": 0.8, "r²SCAN": 729.6, "LDA": 724.1, "PBE0": 730.3, "ωB97M-V": 732.3, "Hartree–Fock": 738.8, "MP2": 734.7, "CCSD(T)": 737.2, "ZBL": 877.8, "Kr–C": 693.9, "Molière": 954.1}, {"distance_Å": 0.9, "r²SCAN": 450.9, "LDA": 446.1, "PBE0": 451.6, "ωB97M-V": 453.2, "Hartree–Fock": 459.6, "MP2": 453.9, "CCSD(T)": 456.7, "ZBL": 544.3, "Kr–C": 417.0, "Molière": 567.6}, {"distance_Å": 1.0, "r²SCAN": 290.8, "LDA": 286.6, "PBE0": 291.5, "ωB97M-V": 292.8, "Hartree–Fock": 298.6, "MP2": 293.1, "CCSD(T)": 295.6, "ZBL": 346.6, "Kr–C": 255.5, "Molière": 341.9}, {"distance_Å": 1.1, "r²SCAN": 191.8, "LDA": 188.3, "PBE0": 192.6, "ωB97M-V": 193.9, "Hartree–Fock": 199.0, "MP2": 194.2, "CCSD(T)": 196.1, "ZBL": 226.0, "Kr–C": 158.9, "Molière": 208.0}, {"distance_Å": 1.2, "r²SCAN": 127.7, "LDA": 124.5, "PBE0": 128.4, "ωB97M-V": 129.4, "Hartree–Fock": 134.3, "MP2": 129.5, "CCSD(T)": 131.1, "ZBL": 150.5, "Kr–C": 99.92, "Molière": 127.6}, {"distance_Å": 1.3, "r²SCAN": 85.94, "LDA": 83.23, "PBE0": 86.58, "ωB97M-V": 87.48, "Hartree–Fock": 91.8, "MP2": 87.22, "CCSD(T)": 88.73, "ZBL": 102.2, "Kr–C": 63.38, "Molière": 78.82}, {"distance_Å": 1.4, "r²SCAN": 58.8, "LDA": 56.43, "PBE0": 59.33, "ωB97M-V": 60.18, "Hartree–Fock": 64.03, "MP2": 59.57, "CCSD(T)": 61.05, "ZBL": 70.56, "Kr–C": 40.49, "Molière": 48.98}, {"distance_Å": 1.5, "r²SCAN": 40.19, "LDA": 38.23, "PBE0": 40.78, "ωB97M-V": 41.56, "Hartree–Fock": 45.07, "MP2": 40.84, "CCSD(T)": 42.2, "ZBL": 49.5, "Kr–C": 26.02, "Molière": 30.6}, {"distance_Å": 1.6, "r²SCAN": 27.07, "LDA": 25.01, "PBE0": 27.46, "ωB97M-V": 27.95, "Hartree–Fock": 31.47, "MP2": 27.2, "CCSD(T)": 28.41, "ZBL": 35.22, "Kr–C": 16.8, "Molière": 19.2}, {"distance_Å": 1.8, "r²SCAN": 10.78, "LDA": 9.046, "PBE0": 10.89, "ωB97M-V": 11.21, "Hartree–Fock": 13.99, "MP2": 10.55, "CCSD(T)": 11.45, "ZBL": 18.48, "Kr–C": 7.09, "Molière": 7.643}, {"distance_Å": 2.0, "r²SCAN": 2.579, "LDA": 1.22, "PBE0": 2.614, "ωB97M-V": 2.8, "Hartree–Fock": 4.865, "MP2": 2.295, "CCSD(T)": 2.896, "ZBL": 10.07, "Kr–C": 3.031, "Molière": 3.081}, {"distance_Å": 2.2, "r²SCAN": -1.473, "LDA": -2.549, "PBE0": -1.488, "ωB97M-V": -1.401, "Hartree–Fock": 0.132, "MP2": -1.764, "CCSD(T)": -1.387, "ZBL": 5.653, "Kr–C": 1.309, "Molière": 1.255}, {"distance_Å": 2.4, "r²SCAN": -3.346, "LDA": -4.22, "PBE0": -3.397, "ωB97M-V": -3.373, "Hartree–Fock": -2.216, "MP2": -3.636, "CCSD(T)": -3.411, "ZBL": 3.24, "Kr–C": 0.57, "Molière": 0.515}], "closest_approach": {"about": "The turning point of a head-on collision with that energy in the centre-of-mass frame, by interpolating each method's energies.", "values": [{"energy_eV": 1, "distance_Å": {"r²SCAN": 2.062, "LDA": 2.009, "PBE0": 2.063, "ωB97M-V": 2.069, "Hartree–Fock": 2.151, "MP2": 2.05, "CCSD(T)": 2.072, "ZBL": 2.84, "Kr–C": 2.265, "Molière": 2.251}, "formulas'_errors_in_%_of_r²SCAN's_distance": {"ZBL": 37.8, "Kr–C": 9.8, "Molière": 9.2}, "of_the_methods_but_Hartree–Fock": {"spread_in_%_of_r²SCAN's_distance": 3.1, "against_ZBL": "all stop the atoms closer together"}}, {"energy_eV": 3, "distance_Å": {"r²SCAN": 1.985, "LDA": 1.94, "PBE0": 1.987, "ωB97M-V": 1.993, "Hartree–Fock": 2.064, "MP2": 1.976, "CCSD(T)": 1.996, "ZBL": 2.428, "Kr–C": 2.002, "Molière": 2.006}, "formulas'_errors_in_%_of_r²SCAN's_distance": {"ZBL": 22.3, "Kr–C": 0.9, "Molière": 1.0}, "of_the_methods_but_Hartree–Fock": {"spread_in_%_of_r²SCAN's_distance": 2.9, "against_ZBL": "all stop the atoms closer together"}}, {"energy_eV": 10, "distance_Å": {"r²SCAN": 1.814, "LDA": 1.783, "PBE0": 1.816, "ωB97M-V": 1.822, "Hartree–Fock": 1.872, "MP2": 1.81, "CCSD(T)": 1.826, "ZBL": 2.003, "Kr–C": 1.72, "Molière": 1.741}, "formulas'_errors_in_%_of_r²SCAN's_distance": {"ZBL": 10.4, "Kr–C": -5.2, "Molière": -4.0}, "of_the_methods_but_Hartree–Fock": {"spread_in_%_of_r²SCAN's_distance": 2.4, "against_ZBL": "all stop the atoms closer together"}}, {"energy_eV": 30, "distance_Å": {"r²SCAN": 1.575, "LDA": 1.558, "PBE0": 1.578, "ωB97M-V": 1.583, "Hartree–Fock": 1.613, "MP2": 1.577, "CCSD(T)": 1.587, "ZBL": 1.648, "Kr–C": 1.468, "Molière": 1.504}, "formulas'_errors_in_%_of_r²SCAN's_distance": {"ZBL": 4.7, "Kr–C": -6.8, "Molière": -4.5}, "of_the_methods_but_Hartree–Fock": {"spread_in_%_of_r²SCAN's_distance": 1.8, "against_ZBL": "all stop the atoms closer together"}}, {"energy_eV": 100, "distance_Å": {"r²SCAN": 1.261, "LDA": 1.254, "PBE0": 1.263, "ωB97M-V": 1.265, "Hartree–Fock": 1.277, "MP2": 1.265, "CCSD(T)": 1.269, "ZBL": 1.306, "Kr–C": 1.2, "Molière": 1.25}, "formulas'_errors_in_%_of_r²SCAN's_distance": {"ZBL": 3.5, "Kr–C": -4.9, "Molière": -0.9}, "of_the_methods_but_Hartree–Fock": {"spread_in_%_of_r²SCAN's_distance": 1.2, "against_ZBL": "all stop the atoms closer together"}}, {"energy_eV": 300, "distance_Å": {"r²SCAN": 0.993, "LDA": 0.989, "PBE0": 0.993, "ωB97M-V": 0.994, "Hartree–Fock": 0.999, "MP2": 0.995, "CCSD(T)": 0.996, "ZBL": 1.033, "Kr–C": 0.967, "Molière": 1.026}, "formulas'_errors_in_%_of_r²SCAN's_distance": {"ZBL": 4.1, "Kr–C": -2.6, "Molière": 3.4}, "of_the_methods_but_Hartree–Fock": {"spread_in_%_of_r²SCAN's_distance": 0.7, "against_ZBL": "all stop the atoms closer together"}}, {"energy_eV": 1000, "distance_Å": {"r²SCAN": 0.739, "LDA": 0.738, "PBE0": 0.74, "ωB97M-V": 0.74, "Hartree–Fock": 0.741, "ZBL": 0.774, "Kr–C": 0.731, "Molière": 0.791}, "formulas'_errors_in_%_of_r²SCAN's_distance": {"ZBL": 4.6, "Kr–C": -1.1, "Molière": 7.0}, "of_the_methods_but_Hartree–Fock": {"spread_in_%_of_r²SCAN's_distance": 0.2, "against_ZBL": "all stop the atoms closer together"}}, {"energy_eV": 3000, "distance_Å": {"r²SCAN": 0.546, "LDA": 0.545, "PBE0": 0.546, "ωB97M-V": 0.546, "Hartree–Fock": 0.546, "ZBL": 0.571, "Kr–C": 0.542, "Molière": 0.591}, "formulas'_errors_in_%_of_r²SCAN's_distance": {"ZBL": 4.6, "Kr–C": -0.6, "Molière": 8.2}, "of_the_methods_but_Hartree–Fock": {"spread_in_%_of_r²SCAN's_distance": 0.1, "against_ZBL": "all stop the atoms closer together"}}]}, "momentum_transfer_cross_section": {"about": "The classical scattering integral of 1 − cos θ over the impact area, at that energy in the centre-of-mass frame, by our own quadrature. A calculated curve counts only where it's positive, so the pair's attraction is left out. The nuclear stopping is the energy that the moving atom loses to one at rest, integrated over the impact area, and so is that area times half its loss in a head-on collision. It's for the elements' mean masses, and leaves out electronic stopping.", "values": [{"energy_eV": 100, "area_Å²": {"r²SCAN": 5.82, "LDA": 5.74, "PBE0": 5.84, "ωB97M-V": 5.87, "Hartree–Fock": 6.01, "MP2": 5.85, "CCSD(T)": 5.9, "ZBL": 6.14, "Kr–C": 5.1, "Molière": 5.47}, "formulas'_errors_in_%_of_r²SCAN's_area": {"ZBL": 5.6, "Kr–C": -12.4, "Molière": -6.0}, "nuclear_stopping": {"I on Lu": {"energy_in_the_laboratory_eV": 173, "eV_Å²": {"r²SCAN": 489.0, "ZBL": 516.0}}, "Lu on I": {"energy_in_the_laboratory_eV": 238, "eV_Å²": {"r²SCAN": 674.0, "ZBL": 712.0}}}}, {"energy_eV": 300, "area_Å²": {"r²SCAN": 3.67, "LDA": 3.64, "PBE0": 3.68, "ωB97M-V": 3.69, "Hartree–Fock": 3.73, "MP2": 3.69, "CCSD(T)": 3.71, "ZBL": 3.91, "Kr–C": 3.39, "Molière": 3.77}, "formulas'_errors_in_%_of_r²SCAN's_area": {"ZBL": 6.5, "Kr–C": -7.6, "Molière": 2.6}, "nuclear_stopping": {"I on Lu": {"energy_in_the_laboratory_eV": 518, "eV_Å²": {"r²SCAN": 926.0, "ZBL": 986.0}}, "Lu on I": {"energy_in_the_laboratory_eV": 714, "eV_Å²": {"r²SCAN": 1280.0, "ZBL": 1360.0}}}}, {"energy_eV": 1000, "area_Å²": {"r²SCAN": 2.06, "LDA": 2.06, "PBE0": 2.07, "ωB97M-V": 2.07, "Hartree–Fock": 2.08, "ZBL": 2.25, "Kr–C": 2.01, "Molière": 2.32}, "formulas'_errors_in_%_of_r²SCAN's_area": {"ZBL": 9.2, "Kr–C": -2.8, "Molière": 12.4}, "nuclear_stopping": {"I on Lu": {"energy_in_the_laboratory_eV": 1725, "eV_Å²": {"r²SCAN": 1740.0, "ZBL": 1900.0}}, "Lu on I": {"energy_in_the_laboratory_eV": 2379, "eV_Å²": {"r²SCAN": 2390.0, "ZBL": 2610.0}}}}, {"energy_eV": 3000, "area_Å²": {"r²SCAN": 1.16, "LDA": 1.16, "PBE0": 1.16, "ωB97M-V": 1.16, "Hartree–Fock": 1.16, "ZBL": 1.27, "Kr–C": 1.14, "Molière": 1.36}, "formulas'_errors_in_%_of_r²SCAN's_area": {"ZBL": 9.3, "Kr–C": -1.6, "Molière": 16.7}, "nuclear_stopping": {"I on Lu": {"energy_in_the_laboratory_eV": 5176, "eV_Å²": {"r²SCAN": 2930.0, "ZBL": 3200.0}}, "Lu on I": {"energy_in_the_laboratory_eV": 7136, "eV_Å²": {"r²SCAN": 4040.0, "ZBL": 4420.0}}}}]}, "electronic_states": {"about": "In r²SCAN. The screening is the energy as a share of the bare nuclei's repulsion. The spin is the excess of electrons with one spin over those with the other, or 2S. Where S² is well over S(S + 1), the determinant mixes several spin states, and its spin needn't be the true ground state's. Other methods' spins are given where their lowest configuration's differs. A dipole is positive if the second atom's end is. The next configuration's energy is over the lowest's, and is given only where one that was run lies within 1 eV. It has to differ in its numbers of σ, π, δ or φ electrons, or of doubly filled orbitals.", "values": [{"distance_Å": 0.4, "screening": 0.0607, "electrons": "42 σ, 52 π, 24 δ, 6 φ", "spin": 0, "S²": 1.0, "highest_filled_level_eV": -2.51, "dipole_D": 2.72, "spin_in_other_methods": {"LDA": 2, "PBE0": 2, "ωB97M-V": 2, "Hartree–Fock": 2, "MP2": 2, "CCSD(T)": 2}, "next_configuration_eV": 0.09, "starts_tried": 19}, {"distance_Å": 0.45, "screening": 0.0469, "electrons": "43 σ, 52 π, 24 δ, 5 φ", "spin": 2, "S²": 2.0, "highest_filled_level_eV": -3.93, "dipole_D": 2.99, "starts_tried": 16}, {"distance_Å": 0.5, "screening": 0.037, "electrons": "44 σ, 52 π, 24 δ, 4 φ", "spin": 0, "S²": 0.0, "highest_filled_level_eV": -3.81, "dipole_D": 7.28, "next_configuration_eV": 0.85, "starts_tried": 13}, {"distance_Å": 0.6, "screening": 0.024, "electrons": "44 σ, 52 π, 24 δ, 4 φ", "spin": 0, "S²": 0.0, "highest_filled_level_eV": -5.61, "dipole_D": 5.75, "starts_tried": 9}, {"distance_Å": 0.7, "screening": 0.016, "electrons": "44 σ, 52 π, 24 δ, 4 φ", "spin": 0, "S²": 0.0, "highest_filled_level_eV": -5.75, "dipole_D": 4.79, "starts_tried": 11}, {"distance_Å": 0.8, "screening": 0.0108, "electrons": "44 σ, 52 π, 24 δ, 4 φ", "spin": 0, "S²": 0.0, "highest_filled_level_eV": -4.83, "dipole_D": 3.9, "starts_tried": 11}, {"distance_Å": 0.9, "screening": 0.00749, "electrons": "44 σ, 52 π, 24 δ, 4 φ", "spin": 0, "S²": 0.0, "highest_filled_level_eV": -3.79, "dipole_D": 3.15, "starts_tried": 14}, {"distance_Å": 1.0, "screening": 0.00537, "electrons": "45 σ, 52 π, 23 δ, 4 φ", "spin": 2, "S²": 2.0, "highest_filled_level_eV": -4.03, "dipole_D": -0.6, "spin_in_other_methods": {"LDA": 0, "PBE0": 0, "ωB97M-V": 0, "MP2": 0, "CCSD(T)": 0}, "next_configuration_eV": 0.1, "starts_tried": 19}, {"distance_Å": 1.1, "screening": 0.00389, "electrons": "45 σ, 52 π, 23 δ, 4 φ", "spin": 2, "S²": 2.01, "highest_filled_level_eV": -3.48, "dipole_D": -0.28, "next_configuration_eV": 0.42, "starts_tried": 16}, {"distance_Å": 1.2, "screening": 0.00283, "electrons": "46 σ, 52 π, 22 δ, 4 φ", "spin": 0, "S²": 1.01, "highest_filled_level_eV": -4.29, "dipole_D": -1.09, "spin_in_other_methods": {"LDA": 2, "PBE0": 2, "ωB97M-V": 2, "Hartree–Fock": 2, "MP2": 2, "CCSD(T)": 2}, "next_configuration_eV": 0.74, "starts_tried": 19}, {"distance_Å": 1.3, "screening": 0.00206, "electrons": "46 σ, 52 π, 22 δ, 4 φ", "spin": 0, "S²": 1.01, "highest_filled_level_eV": -3.94, "dipole_D": -0.7, "spin_in_other_methods": {"LDA": 2, "PBE0": 2, "ωB97M-V": 2, "Hartree–Fock": 2, "MP2": 2, "CCSD(T)": 2}, "next_configuration_eV": 0.7, "starts_tried": 18}, {"distance_Å": 1.4, "screening": 0.00152, "electrons": "46 σ, 52 π, 22 δ, 4 φ", "spin": 2, "S²": 2.26, "highest_filled_level_eV": -3.37, "dipole_D": -0.5, "next_configuration_eV": 0.48, "starts_tried": 19}, {"distance_Å": 1.5, "screening": 0.00111, "electrons": "47 σ, 52 π, 21 δ, 4 φ", "spin": 2, "S²": 2.01, "highest_filled_level_eV": -3.5, "dipole_D": 0.64, "next_configuration_eV": 0.6, "starts_tried": 16}, {"distance_Å": 1.6, "screening": 0.000799, "electrons": "47 σ, 52 π, 21 δ, 4 φ", "spin": 2, "S²": 2.01, "highest_filled_level_eV": -3.11, "dipole_D": 1.57, "spin_in_other_methods": {"LDA": 0, "PBE0": 0, "ωB97M-V": 0, "MP2": 0, "CCSD(T)": 0}, "next_configuration_eV": 0.18, "starts_tried": 18}, {"distance_Å": 1.8, "screening": 0.000358, "electrons": "48 σ, 52 π, 20 δ, 4 φ", "spin": 0, "S²": 0.0, "highest_filled_level_eV": -3.68, "dipole_D": 1.77, "next_configuration_eV": 0.52, "starts_tried": 13}, {"distance_Å": 2.0, "screening": 9.52e-05, "electrons": "48 σ, 52 π, 20 δ, 4 φ", "spin": 0, "S²": 0.0, "highest_filled_level_eV": -3.86, "dipole_D": 1.22, "next_configuration_eV": 0.78, "starts_tried": 12}, {"distance_Å": 2.2, "screening": -5.98e-05, "electrons": "48 σ, 52 π, 20 δ, 4 φ", "spin": 0, "S²": 0.0, "highest_filled_level_eV": -4.05, "dipole_D": 0.96, "next_configuration_eV": 0.87, "starts_tried": 12}, {"distance_Å": 2.4, "screening": -0.000148, "electrons": "48 σ, 52 π, 20 δ, 4 φ", "spin": 0, "S²": 0.0, "highest_filled_level_eV": -4.26, "dipole_D": 1.18, "next_configuration_eV": 0.9, "starts_tried": 12}]}, "convergence_with_the_basis": [{"distance_Å": 0.5, "r²SCAN_eV": {"double_zeta": 4047.0, "triple_zeta": 4005.4, "quadruple_zeta": 3989.6}, "triple_over_quadruple_in_%": 0.4}, {"distance_Å": 1.0, "r²SCAN_eV": {"double_zeta": 296.7, "triple_zeta": 290.8, "quadruple_zeta": 289.0}, "triple_over_quadruple_in_%": 0.6}, {"distance_Å": 1.6, "r²SCAN_eV": {"double_zeta": 27.21, "triple_zeta": 27.07, "quadruple_zeta": 26.93}, "triple_over_quadruple_in_%": 0.5}, {"distance_Å": 2.0, "r²SCAN_eV": {"double_zeta": 2.583, "triple_zeta": 2.579, "quadruple_zeta": 2.563}, "triple_over_quadruple_in_%": 0.6}], "against_VASP": {"about": "How close VASP's PAW files can come. These are other runs than those above: r²SCAN without spin and with Fermi smearing of 0.3 eV, for the pair and its atoms, so that both codes treat spin and occupations alike. The values are free energies. VASP had its PBE-made files, a cubic box of 11 Å and the stated cutoff. Its error is against PySCF with all electrons, and includes those of its frozen cores, its overlapping spheres, its cutoff and its box, and that of PySCF's basis. The box's reached 3.5% in tests with Cs, at 3 eV. VASP's error is given as a percentage only where the all-electron repulsion is over 3 eV. A null is a run that didn't converge or finish, as VASP's may not where its spheres overlap far.", "values": [{"distance_Å": 1.1, "all_electrons_eV": 192.4, "VASP_eV": {"I and Lu_3 at 400 eV": 53.67, "I and Lu at 400 eV": 57.06, "I_sv_GW and Lu at 900 eV": 290.2}, "error_in_%": {"I and Lu_3 at 400 eV": -72.1, "I and Lu at 400 eV": -70.3, "I_sv_GW and Lu at 900 eV": 50.8}}, {"distance_Å": 1.2, "all_electrons_eV": 128.5, "VASP_eV": {"I and Lu_3 at 400 eV": 43.76, "I and Lu at 400 eV": 42.99, "I_sv_GW and Lu at 900 eV": 179.9}, "error_in_%": {"I and Lu_3 at 400 eV": -65.9, "I and Lu at 400 eV": -66.6, "I_sv_GW and Lu at 900 eV": 40.0}}, {"distance_Å": 1.3, "all_electrons_eV": 86.78, "VASP_eV": {"I and Lu_3 at 400 eV": 37.44, "I and Lu at 400 eV": 36.88, "I_sv_GW and Lu at 900 eV": 112.9}, "error_in_%": {"I and Lu_3 at 400 eV": -56.9, "I and Lu at 400 eV": -57.5, "I_sv_GW and Lu at 900 eV": 30.0}}, {"distance_Å": 1.4, "all_electrons_eV": 59.52, "VASP_eV": {"I and Lu_3 at 400 eV": 31.98, "I and Lu at 400 eV": 32.04, "I_sv_GW and Lu at 900 eV": 72.23}, "error_in_%": {"I and Lu_3 at 400 eV": -46.3, "I and Lu at 400 eV": -46.2, "I_sv_GW and Lu at 900 eV": 21.4}}, {"distance_Å": 1.5, "all_electrons_eV": 40.9, "VASP_eV": {"I and Lu_3 at 400 eV": 26.28, "I and Lu at 400 eV": 27.08, "I_sv_GW and Lu at 900 eV": 46.94}, "error_in_%": {"I and Lu_3 at 400 eV": -35.7, "I and Lu at 400 eV": -33.8, "I_sv_GW and Lu at 900 eV": 14.8}}, {"distance_Å": 1.6, "all_electrons_eV": 27.58, "VASP_eV": {"I and Lu_3 at 400 eV": 20.43, "I and Lu at 400 eV": 21.58, "I_sv_GW and Lu at 900 eV": 30.52}, "error_in_%": {"I and Lu_3 at 400 eV": -25.9, "I and Lu at 400 eV": -21.7, "I_sv_GW and Lu at 900 eV": 10.7}}, {"distance_Å": 1.8, "all_electrons_eV": 11.32, "VASP_eV": {"I and Lu_3 at 400 eV": 10.08, "I and Lu at 400 eV": 10.75, "I_sv_GW and Lu at 900 eV": 12.05}, "error_in_%": {"I and Lu_3 at 400 eV": -11.0, "I and Lu at 400 eV": -5.0, "I_sv_GW and Lu at 900 eV": 6.4}}, {"distance_Å": 2.0, "all_electrons_eV": 3.147, "VASP_eV": {"I and Lu_3 at 400 eV": 2.961, "I and Lu at 400 eV": 3.18, "I_sv_GW and Lu at 900 eV": 3.339}, "error_in_%": {"I and Lu_3 at 400 eV": -5.9, "I and Lu at 400 eV": 1.0, "I_sv_GW and Lu at 900 eV": 6.1}}, {"distance_Å": 2.2, "all_electrons_eV": -0.898, "VASP_eV": {"I and Lu_3 at 400 eV": -1.003, "I and Lu at 400 eV": -0.858, "I_sv_GW and Lu at 900 eV": -0.822}}, {"distance_Å": 2.4, "all_electrons_eV": -2.77, "VASP_eV": {"I and Lu_3 at 400 eV": -2.856, "I and Lu at 400 eV": -2.736, "I_sv_GW and Lu at 900 eV": -2.726}}]}, "run_times": ["a free atom's levels in PySCF, in r²SCAN and then Hartree–Fock, to choose its frozen core, 2 runs (1 atoms): 10 to 18 s each on 16 vCPUs (AMD EPYC).", "all-electron runs of a free atom in PySCF: a search of its configurations in r²SCAN, and then LDA, PBE0, ωB97M-V, Hartree–Fock, MP2 and CCSD(T), 2 runs (1 atoms): 36 to 147 s each on 16 vCPUs (AMD EPYC).", "all-electron runs of the pair at each distance in PySCF: a search of its configurations in r²SCAN, and then LDA, PBE0, ωB97M-V, Hartree–Fock, MP2 and CCSD(T) (2 atoms): 13,117 s on 32 vCPUs (AMD EPYC).", "a search of the pair's configurations, in all-electron Hartree–Fock in PySCF (2 atoms): 4,990 s on 32 vCPUs (AMD EPYC).", "all-electron runs of a free atom in PySCF, from each high-spin filling of its s and d orbitals: r²SCAN, LDA, PBE0, ωB97M-V, Hartree–Fock, MP2 and CCSD(T) (1 atoms): 289 s on 16 vCPUs (Intel Xeon).", "all-electron r²SCAN single points without spin in PySCF, of the pair and its atoms (2 atoms): 574 s on 16 vCPUs (AMD EPYC)."]}